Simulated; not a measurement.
{"formula": "CsRb2AlS3", "space_group": "C2/m", "property": "Bader charges", "method": {"name": "r²SCAN+rVV10, with Bader's analysis of the density", "program": "our DFT code", "known_error": "In our tests on over 100 crystals, our DFT code's and VASP's mean charges of an element differed by 0.01 e in the median, and by about 0.3 e at most, in perchlorates, where our DFT code's match a calculation with all the electrons."}, "notes": ["Sites are numbered by element in the order of the structure's list, and are given only where an element's atoms differ by 0.05 e or more.", "A Bader charge is not an oxidation state: in a salt it's usually smaller, and in an alloy it also counts how the atoms share the space.", "Our own script averages the atoms' charges, and gives any maximum of the density on a bond between two like atoms of a non-metal or metalloid to those atoms.", "The remaining notes are on the crystal's structure and ground state.", "The gap in r²SCAN+rVV10 is typically 20 to 30% too narrow, by our tests."], "values": {"mean_charges_e": {"Cs": 0.79, "Rb": 0.8, "Al": 2.33, "S": -1.58}, "charges_of_unlike_sites_e": {"S1": -1.61, "S2": -1.56}, "mean_basin_volumes_Å3": {"Cs": 39.3, "Rb": 28.9, "Al": 5.3, "S": 38.9}}, "structure": {"cell": {"a": 8.644, "b": 13.082, "c": 8.068, "beta": 105.12}, "sites": [["Cs", "4g", 0, 0.2225, 0], ["Rb", "4h", 0, 0.3214, 0.5], ["Rb", "4i", 0.1123, 0, 0.356], ["Al", "4i", 0.3458, 0, 0.844], ["S", "4i", 0.3817, 0, 0.1396], ["S", "8j", 0.2218, 0.1386, 0.7135]], "relaxed_in": "r²SCAN+rVV10", "starting_structure": "a calculated one, made by putting other elements into a structure from the Materials Project or the Crystallography Open Database and relaxing it with the learned potential PET-OMat"}, "ground_state": {"method": "r²SCAN+rVV10", "program": "our DFT code", "energy_above_hull_meV_per_atom": 0, "magnetic_order": "none"}, "run_times": {"this_property": ["Our DFT code, r²SCAN+rVV10 single point with Bader charges (14 atoms, 84 k-points): 12 s on 16 vCPUs (Intel Xeon)."]}}